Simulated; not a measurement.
{"formula": "Bi2Te2O7", "space_group": "C2/m", "property": "spin–orbit splittings at the band edges", "method": {"name": "r²SCAN with spin–orbit coupling", "program": "dft", "known_error": "In our tests on 11 semiconductors with no atom heavier than tellurium, r²SCAN's split-off energies were typically 5% under the measured ones (in Carrier and Wei, arXiv:cond-mat/0403409), while its gaps are usually too narrow, and its spin splittings have had only one test against measurement (Sakano et al., arXiv:1205.3005)."}, "notes": ["The bands, and so the gap, were made self-consistent with spin–orbit coupling, with no atom moved.", "The crystal has an inversion, which with time reversal keeps every level twofold, so no band's spins are split.", "Coordinates of k are in the reciprocal axes of the conventional cell.", "The remaining notes are on the crystal's structure and ground state.", "With spin–orbit coupling a gap in r²SCAN is usually too narrow, so it needn't be nearer the real one than the gap without."], "values": {"r²SCAN_gap_without_the_coupling_eV": 2.95, "r²SCAN_gap_with_the_coupling_eV": 2.72, "valence_top_at": "zone-boundary point k = (0.5, 0.5, −0.5)", "conduction_bottom_at": "Γ", "valence_spin_splitting_meV": 0, "valence_spin_splitting_coefficient_α_eV_Å": 0, "conduction_spin_splitting_meV": 0, "conduction_spin_splitting_coefficient_α_eV_Å": 0}, "structure": {"cell": {"a": 8.162, "b": 7.84, "c": 5.852, "beta": 98.36}, "sites": [["Bi", "4g", 0, 0.277, 0], ["Te", "4i", 0.2463, 0, 0.5757], ["O", "2c", 0, 0, 0.5], ["O", "4i", 0.5001, 0, 0.2274], ["O", "8j", 0.233, 0.1876, 0.7769]], "relaxed_in": "r²SCAN", "starting_structure": "a calculated one from the Alexandria database"}, "ground_state": {"method": "r²SCAN", "program": "dft", "energy_above_hull_meV_per_atom": 52, "magnetic_order": "none"}, "notes_on_the_results": {"notes": ["Without the coupling, neither edge is a threefold level that lies clear of the other bands, so no split-off energy is given.", "The remaining notes are on the crystal's structure and ground state.", "The crystal lies 52 meV per atom above another structure of this formula, one from the Materials Project in space group Pbcn.", "Without spin–orbit coupling, a wide gap in r²SCAN of an oxide of Bi is typically within about 10% of the measured edge of absorption."]}, "run_times": {"this_property": ["r²SCAN+SOC single point with band energies (11 atoms, 45 k-points, with a search for the band edges): 4.2 min on 16 vCPUs (Intel Xeon)."]}}